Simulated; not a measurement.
{"formula": "La2Ti2O7", "space_group": "Cmc2_1", "property": "Bader charges", "method": {"name": "r²SCAN, with Bader's analysis of the density", "program": "our DFT code", "known_error": "In our tests on over 100 crystals, our DFT code's and VASP's mean charges of an element differed by 0.01 e in the median, and by about 0.3 e at most, in perchlorates, where our DFT code's match a calculation with all the electrons."}, "notes": ["Sites are numbered by element in the order of the structure's list, and are given only where an element's atoms differ by 0.05 e or more.", "A Bader charge is not an oxidation state: in a salt it's usually smaller, and in an alloy it also counts how the atoms share the space.", "Our own script averages the atoms' charges, and gives any maximum of the density on a bond between two like atoms of a non-metal or metalloid to those atoms.", "The remaining notes are on the crystal's structure and ground state.", "A real form can lie above another if it is made at high pressure or temperature. DFT can also misrank two forms, as r²SCAN puts rutile above anatase, and hcp Co above bcc.", "In a wide-gap oxide of Ti, V, Nb, Ta, Mo or W, the gap in r²SCAN is typically 0 to 15% below the measured edge of absorption, by our tests."], "caution": "The crystal's structure or ground state is in some doubt; see the notes after the results.", "values": {"mean_charges_e": {"La": 2.2, "Ti": 2.3, "O": -1.29}, "charges_of_unlike_sites_e": {"O1": -1.32, "O2": -1.3, "O3": -1.28, "O4": -1.24, "O5": -1.24, "O6": -1.3, "O7": -1.33}, "mean_basin_volumes_Å3": {"La": 17.8, "Ti": 6.9, "O": 12.9}}, "structure": {"cell": {"a": 3.907, "b": 25.594, "c": 5.584}, "sites": [["La", "4a", 0, 0.0524, 0], ["La", "4a", 0, 0.2021, 0.4176], ["Ti", "4a", 0, 0.337, 0.4587], ["Ti", "4a", 0, 0.4391, 0.9979], ["O", "4a", 0, 0.0497, 0.5283], ["O", "4a", 0, 0.1535, 1.0007], ["O", "4a", 0, 0.2805, 0.6738], ["O", "4a", 0, 0.2977, 0.194], ["O", "4a", 0, 0.3829, 0.8102], ["O", "4a", 0, 0.4077, 0.3177], ["O", "4a", 0, 0.4889, 0.7384]], "relaxed_in": "r²SCAN", "starting_structure": "a calculated one from the Materials Project"}, "ground_state": {"method": "r²SCAN", "program": "our DFT code", "energy_above_hull_meV_per_atom": 6, "magnetic_order": "none"}, "notes_on_the_results": {"notes": ["The remaining notes are on the crystal's structure and ground state.", "The crystal lies 6 meV per atom above another structure of this formula, a measured one (COD 1001022) in space group P2_1."]}, "run_times": {"this_property": ["Our DFT code, r²SCAN single point with Bader charges (22 atoms, 160 k-points): 12 s on 16 vCPUs (AMD EPYC)."]}}